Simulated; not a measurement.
{"material": "GaN with Sc on 8.33% of the cation sites, as a (0001) film at +1% biaxial strain", "wanted": "its permittivity, stiffness and piezoelectric constants", "series": ["GaN with 4 Sc on cation sites, in a cell of 48 formula units, as a film: the strain changes", "GaN with 4 X on cation sites, in a cell of 48 formula units, as a film at +1% strain: the element X changes", "GaN with n Sc on cation sites, in a cell of 48 formula units, as a film at +1% strain: the number n changes"], "method": "Plane-wave PAW DFT in our DFT code, at 0 K, in a neutral periodic cell of 48 formula units, Ga44Sc4N48, with a smooth cutoff centred at 570 eV (510 in HSE06). Structures were searched with the learned potential PET-MAD, and relaxed on the forces of r²SCAN+rVV10. The cations are in one fixed quasi-random arrangement. The film is a bulk cell with no surfaces, whose plane is held at this strain from the same composition's stress-free wurtzite phase (positive is tensile). Its height is free. Values in r²SCAN, PBEsol and LDA are each relaxed again in that functional, on its own lattice. Gaps are between the last filled and the first empty level on four k-points that include Γ, after a search for lower electronic states, and HSE06's are on the r²SCAN+rVV10 structures. Optical permittivities and Born charges are by perturbation theory, on k-points that our DFT code refines. The ions' harmonic response, the stiffness and the Berry phases are by finite differences on a shifted 2×2×2 k-mesh.", "definitions": "Permittivities are relative and at fixed strain, stiffnesses are at fixed field, and piezoelectric constants are the proper ones. All are those of one domain, with no part from moving walls, hopping defects or a change of phase. Axis 3 is c, from a cation to the anion that it bonds along c, and the tensors are averaged about it. d33f = e33/C33 and e31f = e31 − e33·C13/C33 are a clamped film's, kt² = e33²/(e33² + ε₀·ε33·C33), and the sound speed is the longitudinal one at open circuit. Stiffnesses are the slopes of the stress in the strained state, and C13 is that of σ3. The effective polar frequency is that at which one vibration with all the Born charges' strength would give the ions' part of the permittivity. The shifts are means along axis 3, for a field or a strain along it, and linearity is tested only there. Coordinations are Hoppe's effective ones.", "known_errors": ["Mean errors of r²SCAN+rVV10 against measurements at room temperature, with marks that were set beforehand: undoped wurtzites' stiffness, 5% on 15 values (mark 10%); undoped wurtzites' piezoelectric constants, 17% on 6 values (mark 20%); undoped wurtzites' static permittivity, 8% on 5 values (mark 15%); d33 in wurtzite alloys other than AlScN, 57% on 4 values (mark 30%), which misses; their gain in d33, 37% on 6 changes with doping (mark 50%); wurtzites' optical permittivity, 12% on 11 values (mark 10%) and 37% on 5 changes with doping (mark 50%), which misses.", "For GaN alone, the sizes were off by these amounts: static permittivity +0 to +1% (2 values); stiffness −2 to +5% (5 values); optical permittivity +1% (1 value).", "Most alloys' measured values are films' or resonators', and laboratories differ by up to about half, so that error may not all be the method's. Strained films, GaN's piezoelectric constants and hosts other than AlN, GaN and ZnO weren't checked against measurements.", "Against denser k-meshes, in three alloys, the semilocal permittivities, stiffnesses and e33 moved by 0.2% at most, and the shears' e by under 2%.", "In 8 polar cells VASP, along our DFT code's patterns of shifts, differed on average by 12.6% in the ions' part of ε33, 1.2% in e33 and 0.3% in C33.", "In 12 nitride alloys, the standard deviation between two or three quasi-random arrangements was 0 to 8% in e33, 1 to 12% in d33f and 0 to 5% in ε33."], "phases": {"wurtzite": {"static_permittivity_33": {"r²SCAN+rVV10": 11.33, "r²SCAN": 11.41, "PBEsol": 12.01, "LDA": 11.55}, "static_permittivity_11": {"r²SCAN+rVV10": 10.12, "r²SCAN": 10.19, "PBEsol": 10.71, "LDA": 10.31}, "optical_permittivity_33": {"r²SCAN+rVV10": 5.67, "r²SCAN": 5.66, "PBEsol": 6.17, "LDA": 5.98}, "optical_permittivity_11": {"r²SCAN+rVV10": 5.56, "r²SCAN": 5.56, "PBEsol": 6.04, "LDA": 5.86}, "e33_C_per_m2": {"r²SCAN+rVV10": 1.16, "r²SCAN": 1.09, "PBEsol": 1.12, "LDA": 1.19}, "e31_C_per_m2": {"r²SCAN+rVV10": -0.39, "r²SCAN": -0.35, "PBEsol": -0.37, "LDA": -0.41}, "e15_C_per_m2": {"r²SCAN+rVV10": -0.24, "r²SCAN": -0.22, "PBEsol": -0.23, "LDA": -0.26}, "d33f_pm_per_V": {"r²SCAN+rVV10": 3.51, "r²SCAN": 3.32, "PBEsol": 3.56, "LDA": 3.57}, "e31f_C_per_m2": {"r²SCAN+rVV10": -0.75, "r²SCAN": -0.68, "PBEsol": -0.72, "LDA": -0.79}, "thickness_coupling_kt2_percent": {"r²SCAN+rVV10": 3.9, "r²SCAN": 3.5, "PBEsol": 3.6, "LDA": 4.0}, "C33_GPa": {"r²SCAN+rVV10": 332, "r²SCAN": 330, "PBEsol": 314, "LDA": 335}, "C11_GPa": {"r²SCAN+rVV10": 324, "r²SCAN": 321, "PBEsol": 306, "LDA": 326}, "C12_GPa": {"r²SCAN+rVV10": 125, "r²SCAN": 121, "PBEsol": 118, "LDA": 128}, "C13_GPa": {"r²SCAN+rVV10": 104, "r²SCAN": 100, "PBEsol": 98, "LDA": 107}, "C44_GPa": {"r²SCAN+rVV10": 93, "r²SCAN": 93, "PBEsol": 87, "LDA": 91}, "sound_speed_along_c_km_per_s": {"r²SCAN+rVV10": 7.72, "r²SCAN": 7.7, "PBEsol": 7.52, "LDA": 7.67}, "gap_eV": {"r²SCAN+rVV10": 2.41, "r²SCAN": 2.41, "PBEsol": 1.96, "LDA": 2.19, "HSE06": 3.28}, "lattice_constants_A": {"r²SCAN+rVV10": [3.237, 5.156], "r²SCAN": [3.245, 5.168], "PBEsol": [3.242, 5.165], "LDA": [3.212, 5.119]}, "what_explains_them_in_r²SCAN+rVV10": {"c_over_a": 1.593, "mean_u": 0.3813, "least_and_most_buckling_of_a_column_A": [0.54, 0.63], "volume_per_cation_site_A3": 23.4, "density_g_per_cm3": 5.795, "by_element": {"Ga": {"coordination": 4.0, "bond_A": 1.957, "bader_charge_e": 1.66, "born_charge_11_33_e": [2.67, 2.78], "shift_against_N_pm_per_MV_per_cm": 0.25, "shift_against_N_pm_per_percent_of_strain": 0.88}, "Sc": {"coordination": 4.0, "bond_A": 2.074, "bader_charge_e": 1.91, "born_charge_11_33_e": [2.96, 3.3], "shift_against_N_pm_per_MV_per_cm": 0.39, "shift_against_N_pm_per_percent_of_strain": 2.59}, "N": {"coordination": 4.0, "bond_A": 1.964, "bader_charge_e": -1.68, "born_charge_11_33_e": [-2.69, -2.82]}}, "mean_stress_in_the_plane_GPa": 3.9, "effective_polar_frequency_11_33_per_cm": [538, 507], "ions'_part_of_the_permittivity_33": {"linear": 5.67, "between fields of ±1 MV/cm": 5.67}, "with_the_ions_clamped": {"e33_C_per_m2": -0.84, "C33_GPa": 420}, "ions'_part_of_e33_C_per_m2": {"linear": 2.0, "between strains of ±0.5%": 2.0}}}}, "changes": {"from": "GaN with Sc on 8.33% of the cation sites, as a (0001) film at 0% biaxial strain", "the wurtzite phase's static permittivity along c": {"r²SCAN+rVV10": 0.23, "r²SCAN": 0.22, "PBEsol": 0.26, "LDA": 0.26, "methods_agree_on_the_sign": "yes"}, "the wurtzite phase's e33, in C/m²": {"r²SCAN+rVV10": 0.17, "r²SCAN": 0.17, "PBEsol": 0.17, "LDA": 0.17, "methods_agree_on_the_sign": "yes"}, "the wurtzite phase's d33 with its plane clamped, in pm/V": {"r²SCAN+rVV10": 0.71, "r²SCAN": 0.68, "PBEsol": 0.73, "LDA": 0.72, "methods_agree_on_the_sign": "yes"}, "the wurtzite phase's thickness coupling kt², in %": {"r²SCAN+rVV10": 1.2, "r²SCAN": 1.1, "PBEsol": 1.1, "LDA": 1.2, "methods_agree_on_the_sign": "yes"}, "the wurtzite phase's C33, in GPa": {"r²SCAN+rVV10": -21, "r²SCAN": -20, "PBEsol": -21, "LDA": -22, "methods_agree_on_the_sign": "yes"}}, "r²SCAN+rVV10_structure_of_the_wurtzite_phase": {"cell_A": [[9.712, 0.0, 0.0], [0.0, 11.215, 0.0], [0.0, 0.0, 10.312]], "fractional_positions": {"Ga": "0.9997 0.0011 0.0002; 0.1659 0.2501 0.9995; 0.0008 0.1666 0.2508; 0.1619 0.4156 0.2487; 0.9967 0.9998 0.5009; 0.1629 0.2510 0.5008; 0.9999 0.1670 0.7502; 0.1649 0.4177 0.7517; 0.9992 0.5003 0.0002; 0.1655 0.7497 0.0000; 0.0016 0.6669 0.2508; 0.1626 0.9157 0.2485; 0.9961 0.4990 0.5009; 0.1623 0.7519 0.5008; 0.0001 0.6661 0.7499; 0.1649 0.9167 0.7527; 0.3327 0.0001 0.0022; 0.5002 0.2486 0.0017; 0.3314 0.1697 0.2492; 0.5030 0.4118 0.2510; 0.5036 0.2470 0.4992; 0.3322 0.1635 0.7517; 0.3327 0.5005 0.0048; 0.4974 0.7516 0.9980; 0.3308 0.6724 0.2494; 0.5011 0.9183 0.2488; 0.5034 0.7517 0.5025; 0.3305 0.6687 0.7507; 0.5003 0.9170 0.7518; 0.6675 0.0000 0.0002; 0.8338 0.2492 0.0004; 0.6680 0.1653 0.2502; 0.8348 0.4129 0.2504; 0.6709 0.9988 0.5005; 0.8334 0.2492 0.5003; 0.6682 0.1629 0.7504; 0.8364 0.4162 0.7509; 0.6675 0.4970 0.0004; 0.8368 0.7519 0.9992; 0.8362 0.9190 0.2503; 0.6730 0.5002 0.5015; 0.8340 0.7503 0.5018; 0.6698 0.6688 0.7520; 0.8349 0.9171 0.7508", "Sc": "0.3327 0.0000 0.4940; 0.5001 0.4156 0.7462; 0.3302 0.5023 0.4887; 0.6670 0.6670 0.2441", "N": "0.0003 0.0025 0.1891; 0.1652 0.2506 0.1884; 0.9989 0.1652 0.4408; 0.1532 0.4125 0.4365; 0.0001 0.0010 0.6909; 0.1669 0.2504 0.6914; 0.0000 0.1669 0.9396; 0.1666 0.4172 0.9423; 0.9980 0.5007 0.1893; 0.1648 0.7500 0.1887; 0.9987 0.6648 0.4410; 0.1544 0.9136 0.4367; 0.0001 0.4998 0.6907; 0.1646 0.7518 0.6909; 0.0003 0.6660 0.9391; 0.1660 0.9167 0.9426; 0.3315 0.0014 0.1946; 0.5003 0.2468 0.1909; 0.3319 0.1776 0.4373; 0.5117 0.4125 0.4425; 0.3317 0.9976 0.6957; 0.5004 0.2380 0.6880; 0.3328 0.1665 0.9419; 0.4982 0.4161 0.9476; 0.3334 0.5006 0.1984; 0.4908 0.7559 0.1855; 0.3329 0.6810 0.4379; 0.5117 0.9139 0.4375; 0.3242 0.5051 0.6895; 0.5004 0.7500 0.6932; 0.3320 0.6664 0.9410; 0.5000 0.9182 0.9413; 0.6682 0.9998 0.1893; 0.8347 0.2477 0.1901; 0.6693 0.1641 0.4396; 0.8339 0.4146 0.4399; 0.6683 0.9975 0.6906; 0.8331 0.2496 0.6904; 0.6671 0.1664 0.9404; 0.8343 0.4154 0.9402; 0.6683 0.4895 0.1886; 0.8439 0.7559 0.1875; 0.6680 0.6661 0.4456; 0.8341 0.9157 0.4401; 0.6774 0.5048 0.6905; 0.8354 0.7517 0.6918; 0.6674 0.6668 0.9447; 0.8339 0.9177 0.9398"}}, "run_times": ["one phase's search with PET-MAD, and its r²SCAN+rVV10 relaxations in our DFT code (96 atoms): 119 s on 4 vCPUs (AMD EPYC).", "one phase's search with PET-MAD, and its r²SCAN+rVV10 relaxations in our DFT code (96 atoms): 130 s on 8 vCPUs (AMD EPYC).", "one phase's r²SCAN+rVV10 relaxations in our DFT code as a clamped film, with starts and steps from PET-MAD (96 atoms): 124 s on 8 vCPUs (AMD EPYC).", "r²SCAN+rVV10 relaxations and responses to fields and strains, for 1 phase, in our DFT code (96 atoms): 110 s on one H200.", "the phases relaxed again in r²SCAN, in our DFT code, with steps from PET-MAD (96 atoms): 108 s on 8 vCPUs (AMD EPYC).", "r²SCAN relaxations and responses to fields and strains, for 1 phase, in our DFT code (96 atoms): 87 s on one H200.", "the phases relaxed again in PBEsol, in our DFT code, with steps from PET-MAD (96 atoms): 96 s on 8 vCPUs (AMD EPYC).", "PBEsol relaxations and responses to fields and strains, for 1 phase, in our DFT code (96 atoms): 62 s on one H200.", "the phases relaxed again in LDA, in our DFT code, with steps from PET-MAD (96 atoms): 84 s on 8 vCPUs (AMD EPYC).", "LDA relaxations and responses to fields and strains, for 1 phase, in our DFT code (96 atoms): 62 s on one H200.", "HSE06 single points in our DFT code, with a search for lower electronic states (96 atoms): 15 s on one H200."]}